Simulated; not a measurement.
{"formula": "La5Sb2", "space_group": "C2/c", "property": "Bader charges", "method": {"name": "r²SCAN+rVV10, with Bader's analysis of the density", "program": "our DFT code", "known_error": "In our tests on over 100 crystals, our DFT code's and VASP's mean charges of an element differed by 0.01 e in the median, and by about 0.3 e at most, in perchlorates, where our DFT code's match a calculation with all the electrons."}, "notes": ["Sites are numbered by element in the order of the structure's list, and are given only where an element's atoms differ by 0.05 e or more.", "A Bader charge is not an oxidation state: in a salt it's usually smaller, and in an alloy it also counts how the atoms share the space.", "Our own script averages the atoms' charges, and gives any maximum of the density on a bond between two like atoms of a non-metal or metalloid to those atoms.", "Electrons between the atoms, as in an electride, count as an atom's unless the density has a maximum there.", "The values leave out spin–orbit coupling.", "The remaining notes are on the crystal's structure and ground state.", "r²SCAN+rVV10 can give a metal moments that are too large, or that the real one lacks, and can choose the wrong order."], "caution": "The crystal's structure or ground state is in some doubt; see the notes after the results.", "structure": {"cell": {"a": 17.149, "b": 6.521, "c": 8.681, "beta": 96.09}, "sites": [["La", "4e", 0, 0.158, 0.25], ["La", "8f", 0.0898, 0.3605, 0.9324], ["La", "8f", 0.2323, 0.0721, 0.3275], ["Sb", "8f", 0.1039, 0.1666, 0.5828]], "relaxed_in": "r²SCAN+rVV10", "starting_structure": "a calculated one from the Alexandria database"}, "values": {"mean_charges_e": {"La": 0.74, "Sb": -1.85}, "charges_of_unlike_sites_e": {"La1": 0.87, "La2": 0.82, "La3": 0.6}, "mean_basin_volumes_Å3": {"La": 32.3, "Sb": 39.9}}, "ground_state": {"method": "r²SCAN+rVV10", "program": "our DFT code", "energy_above_hull_meV_per_atom": 88, "magnetic_order": "antiferromagnetic", "kind_of_order_is_decided_in_this_method": false}, "notes_on_the_results": {"notes": ["The remaining notes are on the crystal's structure and ground state.", "The magnetic order is undecided, since the lowest states are too close to rank with confidence."]}, "run_times": {"this_property": ["Our DFT code, r²SCAN+rVV10 single point with Bader charges (28 atoms, 120 k-points, spin-polarised): 6.0 min on 16 vCPUs (Intel Xeon)."]}}